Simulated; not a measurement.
{"formula": "Cs3HgMn2Br9", "space_group": "R3m", "property": "altermagnetism and spin splitting", "method": {"name": "r²SCAN+U+rVV10 (U = 1.7 eV on Mn)", "program": "dft", "known_error": "Its classing of a given order agreed with a second analysis for all 137 antiferromagnets in our tests, so it is as sure as the calculated order and structure."}, "notes": ["These values belong to the calculated collinear order, which may well not be the real one, and another order would have others.", "In the calculated order, spins are opposed in all of the Mn1–Mn2 pairs at 3.25 Å. An element's sites are numbered as they come in the structure. The real crystal's pattern can be another.", "The values leave out spin–orbit coupling.", "The remaining notes are on the crystal's structure and ground state.", "In our tests on five chlorides and bromides, the gap in r²SCAN with a U was up to 1.5 eV too narrow.", "r²SCAN+U+rVV10 can choose the wrong magnetic order, or give one to a crystal that really has none."], "values": {"is_altermagnet": false, "largest_spin_moment_within_a_sphere_μB": 4.55}, "structure": {"cell": {"a": 7.649, "c": 29.12}, "sites": [["Cs", "3a", 0, 0, 0], ["Cs", "3a", 0, 0, 0.2222], ["Cs", "3a", 0, 0, 0.4461], ["Hg", "3a", 0, 0, 0.6089], ["Mn", "3a", 0, 0, 0.7219], ["Mn", "3a", 0, 0, 0.8337], ["Br", "9b", 0.1621, 0.8379, 0.7785], ["Br", "9b", 0.1667, 0.8333, 0.3354], ["Br", "9b", 0.1707, 0.8293, 0.5539]], "relaxed_in": "r²SCAN+U+rVV10 (U = 1.7 eV on Mn)", "starting_structure": "a calculated one, made by putting other elements into a structure from the Materials Project or the Crystallography Open Database and relaxing it with the learned potential PET-OMat"}, "ground_state": {"method": "r²SCAN+U+rVV10", "program": "dft", "energy_above_hull_meV_per_atom": 11, "magnetic_order": "antiferromagnetic"}, "notes_on_the_results": {"notes": ["It isn't an altermagnet, since a translation takes one spin's atoms to the other's, which makes the two spins' bands the same at every k-point. None of the orders that were searched is one."]}}